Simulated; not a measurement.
{"title": "A matched pair for the selective deposition of HfO₂: HfCp₂Me₂, with BuSH as the inhibitor, on W(110) and on Si₃N₄", "precursor": "HfCp₂Me₂ [bis(cyclopentadienyl)dimethylhafnium]", "inhibitor": "BuSH [butanethiol]", "co-reactant": "H₂O [water]", "series": ["Selective deposition: each precursor, after BuSH [butanethiol], on two surfaces. The first is bare W(110), and the second is amorphous Si₃N₄ with 4.3 NH₂ and 4.3 NH per nm²", "Selective deposition: HfCp₂Me₂ [bis(cyclopentadienyl)dimethylhafnium], after each inhibitor, on two surfaces. The first is bare W(110), and the second is amorphous Si₃N₄ with 4.3 NH₂ and 4.3 NH per nm²"], "method": "Plane-wave PAW DFT, on periodic slabs. Learned potentials quenched any glass and proposed the poses and paths, and r²SCAN+rVV10 refined the lowest, so it gives the structures, bond lengths and charges. The other functionals' energies are single points on those structures, with hybrids only where the slab has a gap. A lower pose or path may exist, and only a few sorts of first reaction were searched. On a layer those were up to three sorts at what is left of the surface, and one attack on the inhibitor.", "known_errors": "Such calculations failed our test of whether they predict a measured selectivity. A kinetic rule, which we fixed beforehand, turned their energies into a call of growth on one surface, on the other, or with no selectivity. It was right for 22 of 50 published cases (44%), where always saying “no selectivity” is right for 25. Of the 25 selective cases it got 6 and had 3 backwards, and it called 9 of the other 25 selective. Where all the functionals agreed it was right for 19 of 38. On 24 further cases it got 11, as does that same guess. This tests the slabs, the energies and that rule together, and says nothing of any one energy's accuracy. The simpler comparisons of rates that are given here weren't tested themselves, and neither they nor the methods' agreement should be read as a forecast of whether or where a film grows. Each surface is one small, ideal patch, which is taken to stay as it is. A rate is that of the most reactive site that was found, however scarce, so a face with few such sites can seem as reactive as one with many. Steps, grain boundaries, dirt, later reactions, the precursor's decomposition in the gas and the growth of nuclei are left out, so a ratio of first steps' rates isn't a film's selectivity. This method's transition states missed our check against measurements: r²SCAN+rVV10 put 18 of 19, mostly of small molecules on silicon and metals, lower against the gas than experiments do, and was off by 0.38 eV on average (76% of their mean size, or 3.7 decades in a rate at 250 °C), and rev-vdW-DF2 by 0.30 eV (59%). A second check judged r²SCAN+rVV10's mean errors by pass marks that we fixed beforehand. Its measurements are mostly of small molecules, and its desorptions mostly of weakly bound ones, near 200 K. The 55 free-energy barriers to desorption from metals were 22% off, mostly too high, which passes, but is no better than guessing one value for all (rev-vdW-DF2 was 30% off, mostly too low, and misses). Without Au and Ag r²SCAN+rVV10's error is 32%, which would miss. The 31 on bare oxides and graphite were 18% off, which passes (rev-vdW-DF2 was 29% off, and misses). The 20 prefactors of desorption were 1.5 decades off, mostly too high, which only just passes, but is no better than guessing one value for all. The 16 free-energy barriers to a first reaction on metals were 26% off, mostly too low, which misses (rev-vdW-DF2 was 26% off, mostly too low, and misses). The 14 free-energy barriers to a layer's decomposition on metals were 51% off, mostly too high, which misses, and is no better than guessing one value for all (rev-vdW-DF2 was 50% off, and misses). The worst was four times too high, in a perfect layer that left its fragments no free site, and 3 more layers gave no value. The 10 chances that a precursor reacts at a collision were 4.2 decades off, too high in 8, which misses, and is no better than guessing one value for all (rev-vdW-DF2 was 4.0 decades off, too high in 8, and misses). About half of those references are our estimates from the dose that saturates a face, whereas the calculation is for its best site. The 12 chances that H₂ or CH₄ reacts at a collision with a metal were 1.6 decades off, too high in 12, which passes (rev-vdW-DF2 was 1.0 decades off, too high in 10, and passes). The 43 full layers' densities were 27% off, which misses. On metals the outcome was right for 42 of 43 molecules that react on heating, and 18 of 27 that leave whole, which misses. Another 5 of its slowest cases hadn't ended. No rate was checked for a precursor of Mo, Ru or Hf, on a native oxide, or for any precursor on a layer. The Si₃N₄ slab isn't in its lowest form. The values here count from the slab as it was prepared, unless they say otherwise.", "definitions": "Energies are electronic ones, in eV, with no zero-point term. A binding energy, a top and a reaction energy count from the surface and the molecule apart, and are negative where they lie lower. A reaction's top is its highest saddle, or what stands in for one, and its products may lie higher still. Its barrier is that top above the whole molecule's bound state, as it's given. No barrier was searched between that state and the gas or a path's start, so the desorption barrier is taken as the binding's size. A reaction's values are those of the site where its path was followed, and its product may lie lower at another. A table of the fastest reaction's rates takes each method's own fastest at each temperature. But on a layer each reaction's way in from the gas was followed too, and gives the top where it's the harder step. A layer's loss counts from the intact layer, with any co-reactant apart. It's that of one of the better-held molecules, so a weaker one may go sooner, and the last ones later. A method that has no value for it is given r²SCAN+rVV10's in the fates. Those and the uptakes are a freshly dosed layer's, before any co-reactant. A star marks what is bound to the surface, and ·H a molecule or ligand that has taken up a hydrogen.", "rates": {"about": "Rates are by transition-state theory, from each named method's energies on r²SCAN+rVV10's structures, with a value for each temperature. The spread is the range of the methods' logarithms. rev-vdW-DF2 and optB88-vdW are close kin, so their agreement shows little. Gases are ideal, with their translation, rigid rotation, symmetry number and spin. Calculated vibrations are r²SCAN+rVV10's harmonic ones, of the whole molecule and of the surface's light atoms that it engages. A small imaginary one counts as real, and any under 50 cm⁻¹ is raised to that. Estimated vibrations come from a rule of ours, which turns a gas's rigid motions into soft vibrations and is fitted to calculated ones, so their prefactors are only typical ones. On 919 calculated states, most of them outside that fit, it misses the free energy's thermal part by 12% on average (about 13-fold in a rate at 280 °C), and by far more with bulky ligands, so it's shifted to match a like calculated state where there is one. For a bulky precursor that is bonded or reacting on an insulator's layer, that shift instead comes from fits of ours to how tightly its structure is held, made on about 4,000 calculated states. With each face left out in turn, they miss those states' thermal part by 5% on average (about threefold in a rate at 250 °C). They're less sure in the most crowded states, and at a top that is no saddle. On a conductor's layer the same fits are used, and are less sure, since they were made on insulators. They're corrected there by half of their mean miss on the clean face, for that precursor or else for others. Every site is taken to cover 0.2 nm², to match the calculated one, to ignore its neighbours and to trap each molecule that strikes it while it's empty. Desorption follows from that by detailed balance. “At once” marks a constant over kT/h, about 10¹³ s⁻¹, where this theory fails and no spread is given. A reaction's rate is how fast an unreacted site is converted for good, if that were its only reaction. A product can fall back until its by-product leaves, or until a further step uses it up, which is assumed to take a second. Only the time that a site spends unreacted is counted, so a rate can exceed that step's. A reaction with no barrier, whose product lies below the bound molecule, is taken straight from the gas, with no wait as that molecule, so its rate is an upper limit. A layer's group that leaves as a molecule counts as lost only once it's in the gas. An H atom that splits off an arriving molecule on a metal is assumed not to return. The rate includes the wait for a molecule, so it can't exceed the collisions, and methods that all reach that limit may still differ on the barrier. Tunnelling, other conformers and a weakly bound molecule's free gliding are left out, so the spread isn't the whole error. These are single steps on an ideal face, and not rates of growth.", "celsius": [150, 250, 350], "pressures_Pa": {"precursor": 10, "inhibitor": 100, "co-reactant": 100}}, "surfaces": {"W(110)": {"is": "bare W(110)", "work_function_eV": {"r²SCAN+rVV10": 4.99}}, "Si₃N₄": {"is": "amorphous Si₃N₄ with 4.3 NH₂ and 4.3 NH per nm²", "note": "This is one patch of 1.2 nm² of one glass, whose sites differ from each other and from other patches'. Its top has tetrahedra that share an edge, which may be unusually reactive.", "slab's_band_edges_from_the_vacuum_eV": {"r²SCAN+rVV10": {"highest_filled": -4.53, "lowest_empty": -0.76}, "HSE06-D3(BJ)": {"highest_filled": -5.15, "lowest_empty": -0.75}}}}, "precursor_on_the_clean_surfaces": {"Si₃N₄": {"cell": "1.16 nm², 105 atoms before the gas, 1×1 k-points and 510 eV", "whole_molecule": {"held_by": "no bond or hydrogen bond, going by distances", "shortest_distances_Å": {"its C to the face's H": 2.35}, "bader_charge_of_the_bound_molecule_e": 0.0, "binding_energy_eV": {"r²SCAN+rVV10": -0.86, "rev-vdW-DF2": -0.73, "optB88-vdW": -0.98, "HSE06-D3(BJ)": -0.98, "ωB97M-V": -0.98, "spread": "0.25 eV (29%)"}, "vibrations": "calculated", "desorption": {"log10_prefactor_per_second_at_250_C": 17.7, "log10_rate_constant_per_second": {"r²SCAN+rVV10": [8.7, 10.4, 11.6], "rev-vdW-DF2": [10.3, 11.7, 12.7], "optB88-vdW": [7.3, 9.3, 10.6], "HSE06-D3(BJ)": [7.3, 9.3, 10.6], "ωB97M-V": [7.4, 9.4, 10.7], "spread": [3.0, 2.1]}}}, "fastest_reaction_by_r²SCAN+rVV10_at_250_C": {"equation": "N–H* + HfCp₂Me₂ → N–Hf(C₅H₅)₂Me* + CH₄", "sort": "exchange of its Me with the face's N–H", "lengths_at_its_top_Å": {"N–H, parting": 1.29, "Hf–C, parting": 2.62, "H–C, forming": 1.43, "Hf–N, forming": 2.3}, "reaction_energy_with_the_by_product_in_the_gas_eV": {"r²SCAN+rVV10": -1.81, "rev-vdW-DF2": -1.7, "optB88-vdW": -1.92, "HSE06-D3(BJ)": -1.97, "ωB97M-V": -1.87, "spread": "0.27 eV (15%)"}, "desorption_barrier_of_the_by_product_eV": {"r²SCAN+rVV10": 0.2, "rev-vdW-DF2": 0.18, "optB88-vdW": 0.26, "HSE06-D3(BJ)": 0.21, "ωB97M-V": 0.22, "spread": "0.08 eV (40%)"}, "vibrations": "calculated", "log10_prefactor_per_second_at_250_C": 10.8}, "other_reactions": [{"equation": "N–H* + HfCp₂Me₂ → N–Hf(C₅H₅)Me₂* + CpH", "doubts": ["Its top is the highest structure on the lowest way through all that DFT's search calculated, and may be no true saddle."], "r²SCAN+rVV10": {"reaction_energy_with_the_by_product_in_the_gas_eV": 0.52, "the_same_with_the_product_settled_to_a_lower_form_which_the_rates_do_not_use_eV": 0.32}}]}}, "inhibitor_on_the_clean_surfaces": {"W(110)": {"cell": "1.13 nm², 64 atoms before the gas, 3×3 k-points and 510 eV", "whole_molecule": {"held_by": "2 bonds between its S and the face's W", "shortest_distances_Å": {"its S to the face's W": 2.42}, "bader_charge_of_the_bound_molecule_e": -0.22, "binding_energy_eV": {"r²SCAN+rVV10": -2.16, "rev-vdW-DF2": -1.87, "optB88-vdW": -1.83, "spread": "0.33 eV (15%)"}, "vibrations": "calculated", "desorption": {"log10_prefactor_per_second_at_250_C": 18.3, "log10_rate_constant_per_second": {"r²SCAN+rVV10": [-6.5, -1.8, 1.4], "rev-vdW-DF2": [-3.0, 1.1, 3.8], "optB88-vdW": [-2.5, 1.5, 4.2], "spread": [4.0, 3.3, 2.8]}}}, "fastest_reaction_by_r²SCAN+rVV10_at_250_C": {"equation": "BuSH → SBu* + H*, by S–H scission", "doubts": ["Some of these results are doubtful; see the notes after them."], "sort": "scission of its S–H bond", "bader_charge_of_the_gas's_atoms_at_its_end_e": -1.09, "vibrations": "calculated", "notes_on_the_results": {"doubts": ["No barrier was found on the path to its product, so its rate is an upper limit."]}}, "other_reactions": [{"equation": "BuSH → C₄H₉* + S* + H*, in which further bonds part too", "doubts": ["Some of these results are doubtful; see the notes after them."], "notes_on_the_results": {"doubts": ["Bonds other than its own changed too, and the energies include that.", "A path with a saddle 0.62 eV lower was passed over, for its poorer product or its other stages.", "Its reaction energy is that of a lower form of the product, to which no way was calculated."]}}]}, "Si₃N₄": {"cell": "1.16 nm², 105 atoms before the gas, 1×1 k-points and 510 eV", "whole_molecule": {"held_by": "1 hydrogen bond between its H and the face's N and 1 hydrogen bond between its S and the face's H", "shortest_distances_Å": {"its H to the face's N": 2.03, "its S to the face's H": 2.5}, "bader_charge_of_the_bound_molecule_e": -0.04, "binding_energy_eV": {"r²SCAN+rVV10": -0.77, "rev-vdW-DF2": -0.71, "optB88-vdW": -0.87, "HSE06-D3(BJ)": -0.88, "ωB97M-V": -0.77, "spread": "0.17 eV (22%)"}, "vibrations": "calculated", "desorption": {"log10_prefactor_per_second_at_250_C": 17.4, "log10_rate_constant_per_second": {"r²SCAN+rVV10": [9.4, 10.9, 11.9], "rev-vdW-DF2": [10.1, 12.4], "optB88-vdW": [8.2, 9.9, 11.1], "HSE06-D3(BJ)": [8.0, 9.8, 11.0], "ωB97M-V": [9.4, 10.9, 11.9]}}}, "fastest_reaction_by_r²SCAN+rVV10_at_250_C": {"equation": "NH₂* + BuSH → SBu* + NH₃", "sort": "condensation of its S–H with the face's N–H group", "lengths_at_its_top_Å": {"S–H, parting": 2.42, "H–N, forming": 1.02, "Si–S, forming": 2.84}, "reaction_energy_with_the_by_product_in_the_gas_eV": {"r²SCAN+rVV10": -0.19, "rev-vdW-DF2": -0.22, "optB88-vdW": -0.29, "HSE06-D3(BJ)": -0.34, "ωB97M-V": -0.2, "spread": "0.15 eV (79%)"}, "the_same_with_the_product_settled_to_a_lower_form_which_the_rates_do_not_use_eV": {"r²SCAN+rVV10": -0.32, "rev-vdW-DF2": -0.33, "optB88-vdW": -0.42, "HSE06-D3(BJ)": -0.46, "ωB97M-V": -0.36, "spread": "0.14 eV (44%)"}, "desorption_barrier_of_the_by_product_eV": {"r²SCAN+rVV10": 0.54, "rev-vdW-DF2": 0.51, "optB88-vdW": 0.57, "HSE06-D3(BJ)": 0.56, "ωB97M-V": 0.55, "spread": "0.06 eV (11%)"}, "vibrations": "calculated", "log10_prefactor_per_second_at_250_C": 11.6}, "other_reactions": [{"equation": "BuSH → SBu* + H*, by S–H scission, opening one of the face's Si–N bonds", "notes_on_the_results": {"doubts": ["At 250 °C its product mostly falls back."]}}]}}, "inhibitor_layers": {"W(110)": {"form": "a layer of C₄H₉S from BuSH, held by S–W bonds (BuSH → C₄H₉S* + ½ H₂)", "molecules_in_the_cell": 9, "molecules_per_nm2": 6.1, "height_Å": 8.1, "bonds_to_the_face": {"S–W": {"for_each_molecule": 2.9, "mean_Å": 2.48}}, "share_of_the_face_hidden_from_above": 0.99, "widest_opening_from_above_Å": 0.4, "widest_opening_with_one_missing_Å": 3.0, "energy_of_adding_the_first_eV": {"r²SCAN+rVV10": -2.84, "rev-vdW-DF2": -2.58, "optB88-vdW": -2.56, "spread": "0.28 eV (10%)"}, "loss_by_heat": {"equation": "C₄H₉S* → C₄H₉* + S*", "doubts": ["Some of these results are doubtful; see the notes after them."], "vibrations": "calculated and estimated", "notes_on_the_results": {"doubts": ["By r²SCAN+rVV10 at 250 °C its product mostly falls back, so its rate of crossing is an upper limit on its decomposing by this path.", "In C₄H₉S* → C₄H₉* + S* nothing was followed to the gas. Its products were reached by no joined path, and may still lie far above their lowest places. So the molecule may decompose nearly as fast as it crosses that top.", "Its reaction energy is that of a lower form of the product, to which no way was calculated.", "The layer is crowded, in that its weakest molecule gains 0.6 eV less than a lone one in r²SCAN+rVV10. Any one molecule's loss can relieve that, so a fast loss may only thin the layer."]}}, "loss_by_H₂O": {"equation": "C₄H₉S* + H₂O → BuSH + OH*", "doubts": ["Some of these results are doubtful; see the notes after them."], "note": "In r²SCAN+rVV10 its top is crossed far faster than this, and the rate is set by the escape of what leaves.", "vibrations": "calculated", "notes_on_the_results": {"doubts": ["This is of H₂O's binding. The face has rearranged under the bound molecule, in that 1 of its W–S bonds parted. The binding includes that, and no barrier to it was searched for.", "The layer is crowded, in that its weakest molecule gains 0.6 eV less than a lone one in r²SCAN+rVV10. Any one molecule's loss can relieve that, so a fast loss may only thin the layer."]}}}, "Si₃N₄": {"height_Å": 4.0, "bonds_to_the_face": {"S–Si": {"for_each_molecule": 1.0, "mean_Å": 2.16}}, "share_of_the_face_hidden_from_above": 0.75, "widest_opening_with_one_missing_Å": 5.9, "face's_protons_left_in_the_cell": {"N–H": 9}, "energy_of_adding_the_first_eV": {"r²SCAN+rVV10": -0.42, "rev-vdW-DF2": -0.42, "optB88-vdW": -0.54, "HSE06-D3(BJ)": -0.61, "ωB97M-V": -0.45, "spread": "0.19 eV (45%)"}, "notes_on_the_results": {"doubts": ["By r²SCAN+rVV10 this form wouldn't be taken up in 100 s at 100 Pa and then stay for a second, between 100 and 300 °C, so the layer may not form."]}}}, "precursor_on_a_full_layer": {"W(110)": {"note": "These take the layer as given, though r²SCAN+rVV10 doesn't show it to stay at 150 or 250 or 350 °C.", "cell": "1.48 nm², with 210 atoms in the slab and its layer, 2×2 k-points and a cutoff of 510 eV", "not_searched": ["The clean face's reaction HfCp₂Me₂ → C₁₂H₁₅Hf* + H*, by C–H scission wasn't searched here."], "whole_molecule": {"held_by": "no bond or hydrogen bond, going by distances", "shortest_distances_Å": {"its Hf to an inhibitor's H": 3.49}, "height_of_its_Hf_above_the_undisturbed_layer's_highest_heavy_atom_Å": 4.2, "bader_charge_of_the_bound_molecule_e": 0.01, "binding_energy_eV": {"r²SCAN+rVV10": -0.44, "rev-vdW-DF2": -0.39, "optB88-vdW": -0.6, "spread": "0.21 eV (48%)"}, "vibrations": "estimated", "desorption": {"log10_rate_constant_per_second": {"r²SCAN+rVV10": ["at once", "at once", "at once"], "rev-vdW-DF2": ["at once", "at once", "at once"], "optB88-vdW": [12.0, "at once", "at once"]}}}}, "Si₃N₄": "It wasn't calculated, since this layer isn't shown to stay at any of these temperatures, by any of the methods."}, "precursor_on_a_layer_with_one_molecule_missing": {"W(110)": {"note": "These take the layer as given, though r²SCAN+rVV10 doesn't show it to stay at 150 or 250 or 350 °C.", "cell": "1.48 nm², with 196 atoms in the slab and its layer, 2×2 k-points and a cutoff of 510 eV", "not_searched": ["The clean face's reaction HfCp₂Me₂ → C₁₂H₁₅Hf* + H*, by C–H scission wasn't searched here."], "whole_molecule": {"held_by": "no bond or hydrogen bond, going by distances", "shortest_distances_Å": {"its H to an inhibitor's H": 2.21}, "height_of_its_Hf_above_the_undisturbed_layer's_highest_heavy_atom_Å": 3.0, "bader_charge_of_the_bound_molecule_e": 0.01, "binding_energy_eV": {"r²SCAN+rVV10": -0.58, "rev-vdW-DF2": -0.52, "optB88-vdW": -0.78, "spread": "0.26 eV (45%)"}, "vibrations": "estimated", "desorption": {"log10_rate_constant_per_second": {"r²SCAN+rVV10": [12.3, "at once", "at once"], "rev-vdW-DF2": ["at once", "at once", "at once"], "optB88-vdW": [9.9, 11.4, 12.4]}}}, "notes_on_the_results": {"doubts": ["The search met a form of the layer that lies 0.20 eV below the one that it was given, and its energies count from that."]}}, "Si₃N₄": "It wasn't calculated, since this layer isn't shown to stay at any of these temperatures, by any of the methods."}, "comparison": {"about": "These are calculated steps on ideal slabs, and no forecast of whether or where a film grows, even where the methods agree. A rule that we built on such steps called 22 of 50 published cases of selective deposition rightly (44%), where always saying “no selectivity” gets 25. What follows comes from the same states as the rates above. The precursor's uptake is how often an empty site gains it for at least a second. Where the bound molecule stays that long, every collision is assumed to count, less any that a calculated saddle before that state turns back. Otherwise it's the collisions times the chance of its likeliest reaction that leaves its central atom there. It has a range where a product can fall back or carry that atom off, or where the whole molecule, if it ignored its neighbours, would fill most sites but leaves within a second, as the further step that uses that state up takes a second or no time. Where r²SCAN+rVV10 has a by-product leave within that second, its calculated exit is the further step, and gives no range. By our own criterion the inhibitor stays where a lone molecule takes the layer's form within 100 s at 100 Pa, and then can't return to the gas within a second. A form that loses an H to a metal, or an acidic one to a bare metallic nitride's N or a metal's adsorbed O (whose hop to the metal is assumed), stays instead unless it's over 0.2 eV uphill in free energy, with that H adsorbed or gone as H₂ at 0.1 Pa, and always where we lack the H's energy. The layer is then taken to be complete, unless heat removes one of its molecules, or takes one over the top of a scission on a metal (other than a β hydrogen's), within a second, which may only thin it, and the precursor then has no rate. Nor has it where a form that wouldn't last crosses such a top, or loses one of two fragments other than H, sooner than it returns to the gas. Otherwise, where no form stays the surface is taken to be clean, though a few molecules may still break there, and where only another form does, whose layer wasn't calculated, the precursor has no rate. A layer is full by our own cut-off on what a further molecule gains, and a missing molecule's site is as it was before the inhibitor came. Further bonds, cross-links and reactions of a molecule's leftover ligands are left out, and only a few sorts of loss were searched. A form that has given off a by-product is assumed not to return, though on a hydroxylated oxide it might, by taking a neighbouring OH's proton.", "the_inhibitor's_fate": {"W(110)": {"r²SCAN+rVV10": ["thins or decomposes", "thins or decomposes", "thins or decomposes"], "rev-vdW-DF2": ["thins or decomposes", "thins or decomposes", "thins or decomposes"], "optB88-vdW": ["thins or decomposes", "thins or decomposes", "thins or decomposes"]}, "Si₃N₄": {"r²SCAN+rVV10": ["reacts too slowly to stay", "reacts too slowly to stay", "reacts too slowly to stay"], "rev-vdW-DF2": ["reacts too slowly to stay", "reacts too slowly to stay", "reacts too slowly to stay"], "optB88-vdW": ["reacts too slowly to stay", "reacts too slowly to stay", "reacts too slowly to stay"], "HSE06-D3(BJ)": ["reacts too slowly to stay", "reacts too slowly to stay", "reacts too slowly to stay"], "ωB97M-V": ["reacts too slowly to stay", "reacts too slowly to stay", "reacts too slowly to stay"]}}, "log10_of_the_precursor's_uptake_on_W(110)_over_that_on_Si₃N₄": {"without the inhibitor": {"r²SCAN+rVV10": [8.1, 7.9, 7.7], "rev-vdW-DF2": [9.5, 9.0, 8.7], "optB88-vdW": [7.0, 7.0, 7.0], "spread": [2.5, 2.0, 1.7]}}, "at_250_C": {"without the inhibitor": "By r²SCAN+rVV10, on W(110) the precursor binds by 4.4 eV and stays, and is assumed to be taken up at every collision, which is an upper limit, as any barrier on its way in is left out. On W(110) its bound state already has a bond far longer than in the gas, and so is partly reacted. On Si₃N₄ the precursor is taken up by reacting (N–H* + HfCp₂Me₂ → N–Hf(C₅H₅)₂Me* + CH₄), at about 10^-4 s⁻¹. Its calculated uptake is at least tenfold faster on W(110) by all 3 methods."}}, "run_times": {"about": "Measured hours of all the calculations that this pair draws on, most of which other records share. A card is a GPU.", "programs": ["dft", "dft", "PET-MAD-S 1.6.0", "simple-dftd3 1.7"], "r²SCAN+rVV10": {"core_hours": 1677.69, "card_hours": 0.45}, "rev-vdW-DF2": {"core_hours": 223.26}, "optB88-vdW": {"core_hours": 226.01}, "HSE06-D3(BJ)": {"core_hours": 0.43, "card_hours": 0.13}, "ωB97M-V": {"core_hours": 1.19, "card_hours": 0.26}, "searches, and other runs": {"core_hours": 677.31, "card_hours": 0.24}}}